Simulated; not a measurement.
{"formula": "HoFe4Al8", "space_group": "I4/mmm", "property": "electric field gradients and quadrupole couplings", "method": {"name": "r²SCAN", "program": "our DFT code", "known_error": "In our tests on 74 crystals, none a known magnet or with a U, 83 quadrupole couplings lay typically 10% from the measured ones, but small ones can be far off, and in four salts with nearly degenerate d orbitals Fe's Mössbauer splittings were mostly 1.6 to 3 times too large."}, "notes": ["The gradients are for atoms at rest. Vzz is the tensor's principal value of largest size. A coupling is the size of eQVzz/h, for the isotope's tabulated quadrupole moment Q (Stone, IAEA, INDC(NDS)-0833, 2021). A site's number counts its element's sites in the structure's order.", "The gradients are those of the magnetic state, whose order, uneven filling of the orbitals or slight distortion can give a site a gradient or an asymmetry that the structure's symmetry forbids. Where it makes a site's atoms differ, the largest is given. An NQR line leaves out the hyperfine field of that order, which would split it.", "In our tests on five metals of lanthanides with 4f in the core, each relaxed in both codes, our DFT code's and VASP's gradients at atoms other than the lanthanide and Pt differed by up to a quarter, and small ones and their asymmetries by more.", "Any hyperfine field from the 4f moments of Ho is left out.", "The remaining notes are on the crystal's structure and ground state.", "Ho is calculated as trivalent, with its 4f electrons held in the core, so their moment and levels are left out. Its PAW file is pslibrary's, regenerated with an added f projector that was set by agreement with VASP.", "r²SCAN can give a metal moments that are too large, or that the real one lacks, and can choose the wrong order."], "caution": "Some of these results are doubtful; see the notes after them.", "structure": {"cell": {"a": 8.696, "c": 4.993}, "sites": [["Ho", "2a", 0, 0, 0], ["Fe", "8f", 0.25, 0.25, 0.25], ["Al", "8i", 0.3411, 0, 0], ["Al", "8j", 0.2781, 0.5, 0]], "relaxed_in": "r²SCAN", "starting_structure": "a calculated one from the Materials Project"}, "values": {"sites": {"Ho": {"Vzz_1e21_V_per_m2": null}, "Fe": {"Vzz_1e21_V_per_m2": -2.19, "asymmetry": 0.2}, "Al1": {"Vzz_1e21_V_per_m2": -2.23, "asymmetry": 0.57, "Vzz_axis": "at right angles to c", "isotope": "27Al", "quadrupole_coupling_size_MHz": 7.91, "highest_NQR_line_MHz": 2.25}, "Al2": {"Vzz_1e21_V_per_m2": 2.94, "asymmetry": 0.87, "Vzz_axis": "at right angles to c", "isotope": "27Al", "quadrupole_coupling_size_MHz": 10.4, "highest_NQR_line_MHz": 2.82}}}, "ground_state": {"method": "r²SCAN", "program": "our DFT code", "energy_above_hull_meV_per_atom": 0, "magnetic_order_without_4f_moments": "ferromagnetic"}, "notes_on_the_results": {"notes": ["In 10²¹ V/m², Vzz comes out as +8.27 (asymmetry 0.00) at Ho. That isn't given as a value, since the 4f electrons are frozen as a round shell, which leaves out their own gradient.", "By Löwdin's projections, Al1's p orbital along the axis of Vzz holds 0.87 electrons, and the two across it 0.72 each on average; Al2's p orbital along the axis of Vzz holds 0.68 electrons, and the two across it 0.85 each on average. These counts move charge from anions to cations, so they compare only between sites with like neighbours, and to about 0.03 electron. In our tests an imbalance of under 0.2 electron followed the gradient poorly.", "At Fe, a coarser mesh of k-points may change the gradient by up to a quarter, or by 0.04 × 10²¹ V/m² where it is small.", "Where the asymmetry is near 1, Vzz's sign and axis say little."]}, "run_times": {"this_property": ["Our DFT code, r²SCAN single point with electric field gradients, 2 runs (13 atoms, spin-polarised): 16 s (500 k-points) and 24 s (1,215 k-points) on 16 vCPUs (AMD EPYC).", "Our DFT code, r²SCAN single point (13 atoms, 500 k-points, spin-polarised): 20 s on 16 vCPUs (AMD EPYC).", "Together these used 16 vCPU-minutes."]}}